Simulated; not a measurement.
{"title": "Ga in place of Si, by its depth in Cl-covered Si(110)", "sort": "surface segregation", "process": "epitaxy on Si from the vapour, or its doping, pretreatment or contamination", "equation": "Ga (deep) + Si (shallow) → Ga (shallow) + Si (deep)", "surface": "Cl-covered Si(110): unreconstructed. Each dangling bond bears Cl. That layer is crowded, so taking an atom from it also relieves strain.", "series": [{"series": "surface segregation, as the dopant changes (crystal: Si; face: (110); cover: Cl)", "what_changes": "the dopant", "here": "Ga"}, {"series": "surface segregation, as the face changes (dopant: Ga; crystal: Si; cover: Cl)", "what_changes": "the face", "here": "(110)"}, {"series": "surface segregation, as the cover changes (dopant: Ga; crystal: Si; face: (110))", "what_changes": "the cover", "here": "Cl"}, {"series": "surface segregation, as the crystal changes (dopant: Ga; face: (110); cover: Cl)", "what_changes": "the crystal", "here": "Si"}], "method": {"slab": "The slab has 9 atomic layers, and was built at the bulk's r²SCAN+rVV10 lattice constants. Its lowest layer is held, as is the underside's ending of H. The top's reconstruction and cover were chosen, and weren't tested against others. The dopant was relaxed from the lattice's sites. No other form, such as an interstitial, was searched for. For this record DFT relaxed all but the 24 held atoms of the slab's 132 (GaSi₁₀₇H₁₂Cl₁₂), in a periodic cell of 11.53 by 10.87 Å at 90° (1.25 nm²) that is 30 Å high.", "dft": "Plane-wave PAW DFT in our DFT code, with a cutoff of 510 eV (around which the plane waves fade out), a 2×2 mesh of k-points shifted from Γ by 0.5 and 0.5 of a step, Gaussian smearing of 0.02 eV and a dipole correction. Each gas is one molecule in a box, at the same cutoff. Structures were converged on r²SCAN+rVV10's own forces, to 0.03 eV/Å unless a doubt says otherwise, by our optimiser, in which a learned potential only chooses the next point. Each energy is then a single point with a search for lower electronic states, magnetic ones included. The values in HSE06-D3(BJ), rev-vdW-DF2, RPBE and ωB97M-V are such single points on r²SCAN+rVV10's structures, and not those methods' own minima or saddles. RPBE has no dispersion term, so can put a state that dispersion binds, as it does a large adsorbed molecule, far too high.", "search": "Each slab was relaxed by DFT from the built lattice, with no search for rebuilt forms, so a lower form may exist."}, "known_errors": ["This sort of step missed our check against measurements. Against 6 measured segregation enthalpies on Si(001) and Ge(001), r²SCAN+rVV10 was off by 0.29 eV on average (53% of their mean size), and too low in 4. On the same structures the error was 0.30 eV (53%) in HSE06-D3(BJ), 0.26 eV (47%) in rev-vdW-DF2, 0.28 eV (51%) in RPBE. Of 9 differences over 0.3 eV between those cases, r²SCAN+rVV10 had the right sign in 8, and was off by 0.39 eV (72%) on average. The references are all one laboratory's, from growth that may not have reached equilibrium, and no compound was checked.", "On our structures, mostly of non-metals, VASP's single points repeated 133 of r²SCAN+rVV10's barriers to 0.008 eV on average (1% of their mean size), and 159 reaction energies to 0.012 eV (1%). A finer k-mesh moved such values by under 0.01 eV on average (under 1%), and by 0.17 eV at most.", "Segregation energies can depend more on the k-mesh than that average, where the dopant gives a carrier. A dopant can also give its carrier to the surface's own states, and its energy then needn't have levelled off by the deep reference's layer.", "Energies are electronic ones, extrapolated to no smearing, with no zero-point, thermal or entropy terms and no spin–orbit coupling. They hold for this slab and coverage, and the slab's size wasn't varied for this case."], "values": [{"quantity": "segregation energy to the top atomic layer", "definition": "The neutral slab's energy with the Ga atom there, less that with it in the sixth atomic layer, so it's negative where the shallower site is favoured. There is one Ga atom to 125 Å² of the face, so neither state is the dilute bulk's. In a covered site the Ga atom starts bonded to that site's Cl.", "eV": {"r²SCAN+rVV10": 0.1, "HSE06-D3(BJ)": 0.07, "rev-vdW-DF2": 0.07, "RPBE": 0.1}, "agreement": "The slab's 3 methods with dispersion agree on the sign, and span 0.03 eV. RPBE, without dispersion, has the same sign as r²SCAN+rVV10."}, {"quantity": "segregation energy to the second atomic layer", "definition": "As for the value before, at this site.", "eV": {"r²SCAN+rVV10": 0.02, "HSE06-D3(BJ)": 0.1, "rev-vdW-DF2": -0.01, "RPBE": 0.05}, "agreement": "The slab's 3 methods with dispersion lie on both sides of zero, and span 0.11 eV."}, {"quantity": "segregation energy to the third atomic layer", "definition": "As for the value before, at this site.", "eV": {"r²SCAN+rVV10": -0.04, "HSE06-D3(BJ)": 0.02, "rev-vdW-DF2": -0.05, "RPBE": 0.0}, "agreement": "The slab's 3 methods with dispersion lie on both sides of zero, and span 0.07 eV."}, {"quantity": "segregation energy to the fourth atomic layer", "definition": "As for the value before, at this site.", "eV": {"r²SCAN+rVV10": -0.05, "HSE06-D3(BJ)": 0.0, "rev-vdW-DF2": -0.06, "RPBE": -0.01}, "agreement": "The slab's 3 methods with dispersion span 0.06 eV."}, {"quantity": "segregation energy to the top atomic layer, with that site's Cl gone to the gas as ½ Cl₂", "definition": "The energy of the slab with a bare Ga atom in its top layer and of half a Cl₂ molecule, less that of the wholly covered slab with the Ga atom in the sixth atomic layer.", "eV": {"r²SCAN+rVV10": 1.12, "HSE06-D3(BJ)": 0.88, "rev-vdW-DF2": 0.98, "RPBE": 0.4}, "agreement": "The slab's 3 methods with dispersion agree on the sign, and span 0.24 eV, or 21% of r²SCAN+rVV10's value. RPBE, without dispersion, has the same sign as r²SCAN+rVV10."}], "notes": ["HSE06-D3(BJ)'s values are less sure, since the program warned of the state “Ga in the second atomic layer” and the state “Ga in the third atomic layer” (gap may close).", "In HSE06-D3(BJ) the total moment of the state “Ga in the fourth atomic layer” and the state “Ga in the sixth atomic layer” doesn't fit the number of electrons, since levels are partly filled over the k-points. A state with a gap may lie lower in that method."], "states": {"about": "All of these are r²SCAN+rVV10's, unless a key names another method. An atom's number is its place in the cell, and a bonded neighbour is any atom within about 1.3 times the sum of the covalent radii, which at a saddle can be a mere contact. Bader's charges are left out where their basins were doubtful, and on a slab with covalent bonds between like atoms, where their signs can mislead. Löwdin's are on another scale, and are too positive by the electrons that their orbitals miss, as their mean shows. Atoms' moments are Hirshfeld's. A slab's gap and edges are those of the whole thin slab at its k-points, surface states and underside included, so they aren't the material's own. Those points omit Γ, so they can overstate even the slab's gap, and serve only to compare states. Where a molecule has no bound empty level, its LUMO is a state of its box. The dipole is the whole cell's, and is positive where its positive end is on top.", "each": [{"state": "Ga in the top atomic layer", "formula": "GaSi₁₀₇H₁₂Cl₁₂", "forms_relaxed_by_dft": 1, "bonded_neighbours_Å": {"Ga5": "Cl131 2.17, Si17 2.40, Si2 2.42, Si3 2.43"}, "loewdin_charges_e": {"Ga5": 0.08, "mean of all atoms": 0.04}, "moments_muB": {"cell": 1.0, "Si2": 0.13, "Si3": 0.13, "Ga5": 0.13}, "gap_eV": {"r²SCAN+rVV10": 0.22, "HSE06-D3(BJ)": 0.49}, "band_edges_from_the_vacuum_eV": {"r²SCAN+rVV10": {"highest_filled": -6.31, "lowest_empty": -6.09}, "HSE06-D3(BJ)": {"highest_filled": -6.62, "lowest_empty": -6.13}}, "dipole_e_Å": -0.94, "positions_Å": "Si2 3.86 1.31 22.50; Si3 7.68 1.31 22.50; Ga5 5.76 2.80 22.71; Si17 5.77 4.10 20.70; Cl131 5.77 3.10 24.87"}, {"state": "Ga in the second atomic layer", "formula": "GaSi₁₀₇H₁₂Cl₁₂", "forms_relaxed_by_dft": 1, "bonded_neighbours_Å": {"Ga17": "Si5 2.38, Si21 2.38, Si20 2.38, Si29 2.40"}, "loewdin_charges_e": {"Ga17": -0.27, "mean of all atoms": 0.04}, "moments_muB": {"cell": 0.95}, "gap_eV": {"r²SCAN+rVV10": 0.05, "HSE06-D3(BJ)": 0.13}, "band_edges_from_the_vacuum_eV": {"HSE06-D3(BJ)": {"highest_filled": -6.58, "lowest_empty": -6.45}}, "dipole_e_Å": -0.98, "positions_Å": "Si5 5.77 2.66 22.70; Ga17 5.77 4.06 20.77; Si20 3.83 5.43 20.58; Si21 7.70 5.43 20.58; Si29 5.77 2.72 18.78"}, {"state": "Ga in the third atomic layer", "formula": "GaSi₁₀₇H₁₂Cl₁₂", "forms_relaxed_by_dft": 1, "bonded_neighbours_Å": {"Ga29": "Si26 2.38, Si27 2.39, Si17 2.39, Si41 2.39"}, "loewdin_charges_e": {"Ga29": -0.24, "mean of all atoms": 0.04}, "moments_muB": {"cell": 0.7}, "gap_eV": {"r²SCAN+rVV10": 0.02, "HSE06-D3(BJ)": 0.09}, "dipole_e_Å": -0.96, "positions_Å": "Si17 5.77 4.10 20.76; Si26 3.83 1.34 18.71; Si27 7.71 1.35 18.71; Ga29 5.76 2.73 18.80; Si41 5.77 4.08 16.83"}, {"state": "Ga in the fourth atomic layer", "formula": "GaSi₁₀₇H₁₂Cl₁₂", "forms_relaxed_by_dft": 1, "bonded_neighbours_Å": {"Ga41": "Si45 2.37, Si53 2.38, Si29 2.39, Si44 2.40"}, "loewdin_charges_e": {"Ga41": -0.24, "mean of all atoms": 0.04}, "gap_eV": {"r²SCAN+rVV10": 0.0, "HSE06-D3(BJ)": 0.0}, "dipole_e_Å": -0.9, "positions_Å": "Si29 5.75 2.71 18.82; Ga41 5.78 4.06 16.86; Si44 3.82 5.45 16.80; Si45 7.70 5.46 16.80; Si53 5.75 2.71 14.89"}, {"state": "Ga in the sixth atomic layer", "formula": "GaSi₁₀₇H₁₂Cl₁₂", "forms_relaxed_by_dft": 1, "bonded_neighbours_Å": {"Ga65": "Si69 2.37, Si77 2.37, Si53 2.37, Si68 2.40"}, "loewdin_charges_e": {"Ga65": -0.25, "mean of all atoms": 0.04}, "gap_eV": {"r²SCAN+rVV10": 0.0, "HSE06-D3(BJ)": 0.0}, "dipole_e_Å": -0.78, "positions_Å": "Si53 5.75 2.72 14.94; Ga65 5.78 4.07 12.98; Si68 3.82 5.46 12.98; Si69 7.70 5.46 12.98; Si77 5.75 2.72 11.04"}, {"state": "Ga in the top atomic layer, without that site's Cl", "formula": "GaSi₁₀₇H₁₂Cl₁₁", "forms_relaxed_by_dft": 1, "bonded_neighbours_Å": {"Ga5": "Si17 2.32, Si3 2.33, Si2 2.33"}, "loewdin_charges_e": {"Ga5": 0.05, "mean of all atoms": 0.04}, "gap_eV": {"r²SCAN+rVV10": 1.5, "HSE06-D3(BJ)": 1.9}, "band_edges_from_the_vacuum_eV": {"r²SCAN+rVV10": {"highest_filled": -6.15, "lowest_empty": -4.66}, "HSE06-D3(BJ)": {"highest_filled": -6.46, "lowest_empty": -4.56}}, "dipole_e_Å": -0.79, "positions_Å": "Si2 3.83 1.43 22.64; Si3 7.70 1.43 22.64; Ga5 5.77 2.66 22.23; Si17 5.77 4.16 20.47"}, {"state": "Cl₂ in the gas", "formula": "Cl₂", "bonded_neighbours_Å": {"Cl1": "Cl2 1.99"}, "loewdin_charges_e": {"Cl1": 0.05, "mean of all atoms": 0.05}, "homo_lumo_gap_eV": {"r²SCAN+rVV10": 3.47, "HSE06-D3(BJ)": 4.75}}]}, "run_times": ["r²SCAN+rVV10 relaxation in our DFT code, with the learned potential PET-MAD choosing the steps, 6 runs (131 to 132 atoms): 176 to 1,067 s each on 16 vCPUs (AMD EPYC, Intel Xeon).", "r²SCAN+rVV10 single point in our DFT code, with a search for lower electronic states, 6 runs (131 to 132 atoms): 165 to 315 s each on 16 vCPUs (AMD EPYC, Intel Xeon, Intel Xeon 6975P-C).", "r²SCAN+rVV10 relaxation of a molecule in our DFT code, with the learned potential PET-MAD choosing the steps (2 atoms): 25 s on 8 vCPUs (AMD EPYC).", "r²SCAN+rVV10 single point of a molecule in our DFT code, with a search for lower electronic states (2 atoms): 19 s on 8 vCPUs (AMD EPYC).", "rev-vdW-DF2 single point in our DFT code, with a search for lower electronic states, 6 runs (131 to 132 atoms): 66 to 464 s each on 16 vCPUs (AMD EPYC, Intel Xeon, Intel Xeon 6975P-C).", "RPBE single point in our DFT code, with a search for lower electronic states, 6 runs (131 to 132 atoms): 91 to 286 s each on 16 vCPUs (AMD EPYC, Intel Xeon).", "HSE06-D3(BJ) single point in our DFT code, with a search for lower electronic states, 6 runs (131 to 132 atoms): 22 to 35 s each on one H100.", "ωB97M-V single point in our DFT code, with a search for lower electronic states (131 atoms): 64 s on one H100.", "rev-vdW-DF2 single point of a molecule in our DFT code, with a search for lower electronic states (2 atoms): 15 s on 8 vCPUs (Intel Xeon).", "RPBE single point of a molecule in our DFT code, with a search for lower electronic states (2 atoms): 8 s on 8 vCPUs (Intel Xeon).", "HSE06-D3(BJ) single point of a molecule in our DFT code, with a search for lower electronic states (2 atoms): 13 s on 8 vCPUs (Intel Xeon).", "ωB97M-V single point of a molecule in our DFT code, with a search for lower electronic states (2 atoms): 32 s on 8 vCPUs (Intel Xeon)."]}